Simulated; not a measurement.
{"reaction": "[Ti(OH)₄(H₂O)₂] + H⁺ + e⁻ ⇌ [Ti(OH)₃(H₂O)₃]", "what": "Reduction of Ti(IV) with only water's ligands, at a net charge of 0, to Ti(III), with a proton for each electron", "about": "An equilibrium in water at 25 °C and infinite dilution, of the sort that decides what wet etches, cleans and polishes dissolve and keep in solution. A complex here has one central atom, and is given in its lowest form found, with whatever number of bound waters that has. Ions and ligands are crossed to fill series, so many of these species would really precipitate, polymerise or react further, or form too slowly to be seen, and none of that is considered.", "series": ["Reduction of M(IV) with only water's ligands, at a net charge of 0, to M(III), with a proton for each electron", "Reduction of Ti(IV) with only water's ligands, at a net charge of q, to Ti(III), with a proton for each electron"], "method": {"solvent": "There are two models of the water, both inside a continuum. The fuller one gives each solute 12 explicit outer waters, beyond any that are bound to its centre. The other has no outer waters. The continuum has no hydrogen bonds, and hydrates small or highly charged ions too weakly, so without outer waters a reaction that neutralises charge is often too favourable by many powers of ten.", "structures": "The learned potential OrbMol-v2, with a cheap continuum and corrections from DFT, searched the number of bound waters, the donors, the protons' places, the shape and the conformation. The lowest forms were then relaxed in B3LYP-D4 by PySCF, in C-PCM water with SMD's radii, with def2-SVP on H to F, def2-TZVP on heavier atoms (less the main groups' f functions), and diffuse functions on N, chalcogens and halogens. They were ranked by their free energy in ωB97M-V, the main method, less 8 kJ/mol for each bound water, which is our estimate of its gain from outer waters. The lowest was given outer waters, as were any close second and any likely form with one or two more bound waters, which may last only among outer ones. The lowest of those was then taken, by that method and the potential's vibrations, or by DFT's own where those were in doubt. It's used in every method. The model with no outer waters uses the form from which that cluster was begun, which needn't be its own lowest. Except under its clusters, a species is described below as it is with no outer waters.", "outer_waters": "The learned potential searched about 250 arrangements of the outer waters on that form, and B3LYP-D4 relaxed the whole of the likeliest cluster in which the solute keeps its protons and ligands. Its vibrations are from one-sided differences of DFT's forces, less the potential's estimate of their anharmonic error. A solute X has the chemical potential of X(H₂O)₁₂, less that of (H₂O)₁₂ at a twelfth of the liquid's concentration. One minimum so stands for the liquid's many arrangements. Bound waters may come off as it relaxes, which leaves more than 12 outer ones, and those further ones are subtracted at water's own chemical potential. The solute's conformation isn't searched again among the waters, so it may keep an inner hydrogen bond that they would really open. A free ligand, or an ion with only water's ligands, usually has the mean of two or three independent searches. Any CCSD(T) value with outer waters is ωB97M-V's, plus what CCSD(T) changes in the reaction without them, in which each proton is for this counted as H₃O⁺ less H₂O. There is none if a species has another form among the waters.", "free_energies": "All methods share the terms for nuclear motion: a rigid rotor with B3LYP-D4's unscaled harmonic vibrations, from differences of its forces, with Grimme's free-rotor entropy for modes under about 100 cm⁻¹. Small imaginary wavenumbers, which waters' nearly free turns often give, count as real. The terms include the spin's multiplicity and the symmetry number, which for a complex and its clusters is that of its donors on the nearest ideal polyhedron, halved if it's chiral and its ligand isn't. A linear complex has the whole molecule's, if that is larger. Other forms, conformers and orbital degeneracy aren't counted. Solutes are at 1 mol/L, and water is the pure liquid.", "stand_ins": "So it searched again, with a closed-shell element standing in for the centre, for the outer waters of [Ti(OH)₄(H₂O)₂], and for the outer waters of [Ti(OH)₃(H₂O)₃]. DFT relaxed both results with the real element, and the second was taken if it was clearly lower or a new form.", "energies": "Final energies are single points by PySCF, in the def2-TZVPD basis with density fitting, in SMD's continuum of water at 25 °C, with SMD18's radii for Br and I and at least 2 Å for each metal. Elements past Kr have def2's scalar-relativistic core potentials, and there is no other relativity, no spin–orbit coupling and no counterpoise correction. The second continuum is C-PCM, with 1.2 times the van der Waals radii (1.32 Å for H, and at least 2.4 Å for metals) and no surface tensions. The values in a vacuum are on the same structures. There most ions with two or more negative charges don't bind their last electrons, which only the basis holds in. Open shells are unrestricted. Several fillings of the centre's open shell were tried where its levels lie close.", "water": "With outer waters, a water molecule's chemical potential is the step from (H₂O)₁₂ to (H₂O)₁₃, by the means of about 16 searches of each. Without them, it's that of one molecule in the continuum, at 55.34 mol/L.", "electrons": "The electron is at the standard hydrogen electrode, with H₂ gas at 1 bar calculated in the same method.", "properties": "Charges, spins and Wiberg's bond orders are of ωB97M-V's orbitals in SMD, in intrinsic atomic orbitals that are built on the free atoms' Hartree–Fock orbitals. The frontier levels are that calculation's too, where the lowest empty one is often a diffuse state, and the dipole is about the centre of mass.", "tests": "Of 464 species that were searched again with twice the starts, 13 came out over 14 kJ/mol lower with outer waters, which is 2.5 powers of ten in a constant, and 13 as much higher. The largest fall was 25 kJ/mol. Of 925 searches of outer waters on ions that had several, 1 ended over 25 kJ/mol above their middle one, or the lower of two. Such a stray is left out, but wouldn't be noticed in a complex with a ligand, which nearly always has only one. In 189 reactions with no outer waters, ωB97M-V/def2-QZVPPD was 2.9 kJ/mol from the main method on average (4.2% of their free energies' mean size). In 189 reactions with no outer waters, ωB97M-V by Psi4 was 0.9 kJ/mol from the main method on average (1.3% of their free energies' mean size).", "runs": "The runs below include those on rival forms, whose warnings needn't apply to the forms that are used."}, "results": [{"model": "with 12 outer waters", "equation": "[Ti(OH)₄(H₂O)₂] + H⁺ + e⁻ ⇌ [Ti(OH)₃(H₂O)₃]", "known_error": "Against 76 potentials that were measured, or follow from measured constants, ωB97M-V's values with 12 outer waters were 0.20 V off on average (34% of their mean size), with a mean error of +0.12. The other methods' average misses were: PBE0-D3(BJ) 0.19, r²SCAN-D4 0.31, CCSD(T) 0.08 (on 12). Between like-charged cases that differ only in the ion or the ligand, the 104 changes were off by 35% of their measured mean size, and 96% of the 83 of 0.2 V or more had the right sign. Within one oxidation state, the 46 changes were off by 14% of their measured mean size, and 100% of the 35 of 0.2 V or more had the right sign. The check of ωB97M-V, whose marks were 0.3 V, 50% and 85%, was passed. For the 4 with this case's charges, the mean error was +0.08. For the 47 with only water's ligands, the mean error was +0.14, with a standard deviation of 0.27. Too few have this ion to give an error for those.", "scatter": "Independent searches of one solute's outer waters scatter by about 6 kJ/mol, which here is a standard deviation of about 0.05 in the value.", "standard potential against the hydrogen electrode, in V": {"ωB97M-V": 0.03, "PBE0-D3(BJ)": -0.1, "r²SCAN-D4": -0.63}, "agreement": "The 3 methods differ in sign, and span 0.66. They share the structures and the model of the water, whose errors aren't in that spread."}, {"model": "with no outer waters", "equation": "[Ti(OH)₄(H₂O)₂] + H⁺ + e⁻ ⇌ [Ti(OH)₃(H₂O)₃]", "known_error": "Against 76 potentials that were measured, or follow from measured constants, ωB97M-V's values with no outer waters were 0.47 V off on average (83% of their mean size), with a mean error of +0.43. The other methods' average misses were: PBE0-D3(BJ) 0.36, r²SCAN-D4 0.27, LC-ωPBE-D3(BJ) 0.44, CCSD(T) 0.29 (on 12). Between like-charged cases that differ only in the ion or the ligand, the 104 changes were off by 29% of their measured mean size, and 99% of the 83 of 0.2 V or more had the right sign. Within one oxidation state, the 46 changes were off by 18% of their measured mean size, and 100% of the 35 of 0.2 V or more had the right sign. The check of ωB97M-V, whose marks were 0.3 V, 50% and 85%, was missed. For the 4 with this case's charges, the mean error was +0.25. For the 47 with only water's ligands, the mean error was +0.43, with a standard deviation of 0.37. Too few have this ion to give an error for those.", "standard potential against the hydrogen electrode, in V": {"ωB97M-V": -0.33, "PBE0-D3(BJ)": -0.5, "r²SCAN-D4": -1.01, "LC-ωPBE-D3(BJ)": -0.25}, "agreement": "The 4 methods agree in sign, and span 0.76, or 230% of ωB97M-V's value. They share the structures and the model of the water, whose errors aren't in that spread.", "in_another_continuum": {"ωB97M-V in C-PCM": -0.43}}], "change_per_unit_of_pH_V": -0.059, "free_energy's_parts_kJ_per_mol, with H₂ as the reductant": {"ωB97M-V energy in a vacuum": 33.4, "ωB97M-V SMD solvation": -22.9, "B3LYP-D4 nuclear motion, with spin and symmetry": 21.7, "total with no outer waters": 32.1, "ωB97M-V change to the model with outer waters": -35.2, "total with 12 outer waters": -3.0}, "species": [{"species": "[Ti(OH)₄(H₂O)₂]", "spin": "singlet", "coordination_number": 6, "shape": "distorted octahedral", "opposite_each_other": ["H₂O and OH", "H₂O and OH", "OH and OH"], "bonds_to_the_centre": [{"donor": "OH", "B3LYP-D4_lengths_Å": [1.843, 1.851, 1.873, 1.9], "ωB97M-V_bond_orders": [0.96, 0.92, 0.86, 0.77]}, {"donor": "H₂O", "B3LYP-D4_lengths_Å": [2.32, 2.424], "ωB97M-V_bond_orders": [0.22, 0.17]}], "ωB97M-V_charges_e": {"Ti": 1.49, "OH, on average": -0.43, "H₂O, on average": 0.12}, "most_positive_proton": {"on": "O", "ωB97M-V_charge_e": 0.427, "B3LYP-D4_bond_length_Å": 0.97}, "ωB97M-V_levels_eV": {"highest filled": -10.737, "lowest empty": 0.595}, "ωB97M-V_dipole_D": 10.85, "ωB97M-V_SMD_solvation_energy_kJ_per_mol": -156.3, "B3LYP-D4_zero_point_energy_kJ_per_mol": 260.5, "symmetry_number": 2, "searched": {"relaxations by the learned potential": 264, "constitutions ranked by DFT": 17, "forms that DFT began to relax": 7}, "other_forms": [{"form": "[Ti(OH)₄]", "spin": "singlet", "shape": "tetrahedral", "donors": {"OH": 4}, "free_energy_above_it_with_no_outer_waters_kJ_per_mol": {"ωB97M-V": -23.2, "PBE0-D3(BJ)": -31.7, "r²SCAN-D4": -17.3, "LC-ωPBE-D3(BJ)": -33.4}}, {"form": "[Ti(OH)₄(H₂O)]", "spin": "singlet", "shape": "trigonal bipyramidal", "donors": {"OH": 4, "H₂O": 1}, "free_energy_above_it_with_no_outer_waters_kJ_per_mol": {"ωB97M-V": -15.1, "PBE0-D3(BJ)": -18.9, "r²SCAN-D4": -11.7, "LC-ωPBE-D3(BJ)": -19.8}}], "B3LYP-D4_harmonic_wavenumbers_cm⁻¹": "87 100 108 117 133 148 163 182 195 209 234 239 251 255 273 288 305 355 393 480 500 535 557 566 611 647 667 675 745 1562 1581 3757 3759 3788 3791 3797 3825 3837 3840", "B3LYP-D4_atoms_Å": "Ti 0.000 0.000 0.000; O 1.343 0.568 -1.126; O -1.438 0.320 -1.120; O 0.126 -1.882 -0.228; O -0.045 1.506 1.113; O 1.475 -0.703 1.647; O -1.652 -0.737 1.613; H 1.699 -0.037 -1.797; H -2.340 0.140 -0.810; H -0.340 -2.217 -1.011; H 0.013 1.524 2.079; H 1.365 -0.333 2.537; H 1.456 -1.668 1.757; H -1.644 -0.243 2.448; H -1.512 -1.664 1.862", "forms_compared_with_outer_waters": {"about": "Each is from its own search, and as DFT left it. Their free energies are by ωB97M-V and the learned potential's vibrations, and are unsure by about 10 kJ/mol. ", "forms": [{"form": "[Ti(OH)₄(H₂O)₂]", "spin": "singlet", "shape": "octahedral", "donors": {"OH": 4, "H₂O": 2}, "free_energy_kJ_per_mol": 0}, {"form": "[Ti(OH)₄(H₂O)]", "spin": "singlet", "shape": "trigonal bipyramidal", "donors": {"OH": 4, "H₂O": 1}, "free_energy_kJ_per_mol": 0}, {"form": "[Ti(OH)₄]", "spin": "singlet", "shape": "tetrahedral", "donors": {"OH": 4}, "free_energy_kJ_per_mol": 4}]}, "its_clusters_with_outer_waters": [{"hydrogen_bonds_given_to_the_outer_waters": 8, "hydrogen_bonds_taken_from_them": 6, "ωB97M-V_charge_on_them_e": 0.03, "B3LYP-D4_bonds_to_the_centre_Å": {"OH": [1.845, 1.846, 1.859, 1.969], "H₂O": [2.232, 2.536]}, "ωB97M-V_chemical_potential_less_that_with_no_outer_waters_kJ_per_mol": 7.1}, {"hydrogen_bonds_given_to_the_outer_waters": 6, "hydrogen_bonds_taken_from_them": 6, "ωB97M-V_charge_on_them_e": 0.01, "B3LYP-D4_bonds_to_the_centre_Å": {"OH": [1.823, 1.834, 1.872, 1.958], "H₂O": [2.372, 2.415]}, "ωB97M-V_chemical_potential_less_that_with_no_outer_waters_kJ_per_mol": -1.8}], "the_first_cluster's_B3LYP-D4_atoms_Å": "Ti 0.000 0.000 0.000; O 1.303 0.702 -1.125; O -1.539 -0.031 -1.017; O 0.402 -1.881 -0.421; O -0.358 1.558 0.924; O 1.480 -0.430 1.614; O -1.364 -1.196 1.772; H 1.710 0.078 -1.760; H -1.700 -0.844 -1.561; H -0.317 -2.270 -0.968; H 0.272 2.135 1.428; H 1.303 0.044 2.468; H 1.485 -1.382 1.849; H -1.519 -0.641 2.574; H -0.800 -1.935 2.065; O 1.498 3.021 2.282; H 1.488 2.342 2.988; H 2.195 2.737 1.644; O -1.685 -2.435 -2.222; H -1.142 -2.792 -2.961; H -2.354 -3.101 -1.939; O -3.865 -2.060 0.920; H -4.140 -1.204 0.526; H -2.960 -1.853 1.254; O 0.206 -3.048 -4.144; H 0.462 -3.978 -4.244; H 0.943 -2.633 -3.633; O -1.814 0.544 3.840; H -2.305 1.180 3.252; H -2.406 0.331 4.577; O 3.168 2.222 0.219; H 3.881 1.621 0.483; H 2.533 1.655 -0.285; O 2.045 -1.735 -2.530; H 1.545 -1.905 -1.684; H 2.928 -2.112 -2.397; O 0.776 -3.104 1.868; H 0.669 -2.865 0.904; H 1.201 -3.973 1.903; O 0.912 0.851 3.942; H -0.069 0.770 4.023; H 1.284 0.490 4.760; O -2.807 2.161 1.924; H -1.914 2.036 1.513; H -3.393 1.664 1.312; O -4.006 0.563 -0.057; H -4.565 0.937 -0.754; H -3.118 0.412 -0.475; O -3.679 -3.917 -1.074; H -3.420 -4.755 -0.663; H -3.760 -3.274 -0.321"}, {"species": "[Ti(OH)₃(H₂O)₃]", "spin": "doublet", "spins_tried": ["doublet"], "ωB97M-V_⟨S²⟩": 0.752, "coordination_number": 6, "shape": "octahedral", "opposite_each_other": ["H₂O and H₂O", "H₂O and OH", "OH and OH"], "bonds_to_the_centre": [{"donor": "OH", "B3LYP-D4_lengths_Å": [1.934, 1.953, 1.956], "ωB97M-V_bond_orders": [0.72, 0.66, 0.69]}, {"donor": "H₂O", "B3LYP-D4_lengths_Å": [2.189, 2.277, 2.383], "ωB97M-V_bond_orders": [0.29, 0.24, 0.18]}], "ωB97M-V_charges_e": {"Ti": 1.34, "H₂O, on average": 0.13, "OH, on average": -0.58}, "ωB97M-V_spin_on_the_centre": 0.99, "most_positive_proton": {"on": "O", "ωB97M-V_charge_e": 0.434, "B3LYP-D4_bond_length_Å": 0.971}, "ωB97M-V_levels_eV": {"highest filled": -7.433, "lowest empty": 0.562}, "ωB97M-V_dipole_D": 8.62, "ωB97M-V_SMD_solvation_energy_kJ_per_mol": -179.2, "B3LYP-D4_zero_point_energy_kJ_per_mol": 286.8, "symmetry_number": 2, "searched": {"relaxations by the learned potential": 396, "constitutions ranked by DFT": 19, "forms that DFT began to relax": 13}, "other_forms": [{"form": "[Ti(OH)₃(H₂O)₂]", "spin": "doublet", "shape": "trigonal bipyramidal", "donors": {"OH": 3, "H₂O": 2}, "free_energy_above_it_with_no_outer_waters_kJ_per_mol": {"ωB97M-V": 1.1, "PBE0-D3(BJ)": -5.0, "r²SCAN-D4": 0.3, "LC-ωPBE-D3(BJ)": -3.9}}, {"form": "[Ti(OH)₃(H₂O)]", "spin": "doublet", "shape": "tetrahedral", "donors": {"OH": 3, "H₂O": 1}, "free_energy_above_it_with_no_outer_waters_kJ_per_mol": {"ωB97M-V": 20.3, "PBE0-D3(BJ)": 9.0, "r²SCAN-D4": 19.1, "LC-ωPBE-D3(BJ)": 10.3}}], "B3LYP-D4_harmonic_wavenumbers_cm⁻¹": "46 67 101 107 118 127 136 157 165 176 180 191 208 219 233 274 297 329 355 364 379 439 475 494 515 534 548 570 587 637 1568 1572 1576 3752 3755 3760 3789 3816 3826 3832 3834 3839", "B3LYP-D4_atoms_Å": "Ti 0.000 0.000 0.000; O 0.980 1.145 1.589; O -0.998 -1.184 -1.670; O -1.311 1.389 -0.405; O -1.741 -0.472 1.557; O 0.665 -1.700 0.639; O 1.481 0.549 -1.153; H -2.013 -1.402 1.610; H -0.992 2.130 -0.940; H 0.134 -2.360 1.104; H 1.447 0.256 -2.076; H 0.429 1.523 2.293; H -1.066 -2.136 -1.493; H 1.577 1.856 1.307; H -1.902 -0.893 -1.870; H -2.547 0.015 1.322", "its_clusters_with_outer_waters": [{"hydrogen_bonds_given_to_the_outer_waters": 7, "hydrogen_bonds_taken_from_them": 7, "ωB97M-V_charge_on_them_e": -0.14, "B3LYP-D4_bonds_to_the_centre_Å": {"OH": [1.975, 1.976, 1.981], "H₂O": [2.13, 2.238, 2.424]}, "ωB97M-V_chemical_potential_less_that_with_no_outer_waters_kJ_per_mol": -35.1}, {"hydrogen_bonds_given_to_the_outer_waters": 8, "hydrogen_bonds_taken_from_them": 6, "ωB97M-V_charge_on_them_e": -0.06, "B3LYP-D4_bonds_to_the_centre_Å": {"OH": [1.936, 1.985, 1.999], "H₂O": [2.167, 2.277, 2.363]}, "ωB97M-V_chemical_potential_less_that_with_no_outer_waters_kJ_per_mol": -25.5}, {"hydrogen_bonds_given_to_the_outer_waters": 8, "hydrogen_bonds_taken_from_them": 6, "ωB97M-V_charge_on_them_e": -0.04, "B3LYP-D4_bonds_to_the_centre_Å": {"OH": [1.965, 1.977, 1.987], "H₂O": [2.162, 2.191, 2.45]}, "ωB97M-V_chemical_potential_less_that_with_no_outer_waters_kJ_per_mol": -37.0}], "the_first_cluster's_B3LYP-D4_atoms_Å": "Ti 0.000 0.000 0.000; O 1.240 0.927 1.463; O -1.139 -1.002 -1.646; O -1.086 1.612 -0.379; O -1.737 -0.203 1.679; O 0.496 -1.802 0.638; O 1.483 0.240 -1.284; H -1.757 -1.091 2.109; H -0.938 2.015 -1.248; H -0.135 -2.274 1.210; H 1.361 -0.182 -2.148; H 1.083 0.887 2.446; H -0.706 -1.863 -1.843; H 1.584 1.837 1.278; H -2.096 -1.201 -1.481; H -2.611 -0.029 1.275; O -0.782 3.627 1.420; H -0.932 2.908 0.751; H 0.187 3.747 1.392; O 2.171 2.776 -1.696; H 3.056 2.782 -2.090; H 1.941 1.808 -1.574; O 3.858 -0.540 -0.138; H 3.573 -1.023 0.662; H 3.009 -0.262 -0.564; O 0.955 -1.892 4.248; H 1.267 -2.350 5.043; H 1.667 -2.007 3.567; O 2.670 -2.046 2.100; H 1.863 -1.983 1.500; H 3.008 -2.946 1.981; O -1.617 1.931 3.475; H -1.306 2.621 2.842; H -1.744 1.148 2.893; O 0.861 0.888 4.115; H 0.792 -0.077 4.288; H -0.061 1.235 4.066; O -3.799 -1.364 -1.217; H -3.910 -0.504 -0.745; H -3.981 -2.043 -0.550; O 2.024 3.460 0.900; H 2.166 3.313 -0.075; H 2.876 3.754 1.256; O -3.637 1.022 0.063; H -2.730 1.380 -0.164; H -4.193 1.776 0.303; O 0.511 -3.237 -1.645; H 0.098 -4.101 -1.495; H 0.594 -2.826 -0.742; O -1.254 -2.616 2.802; H -0.524 -2.448 3.446; H -1.850 -3.256 3.218"}], "run_times": ["a search by a learned potential (OrbMol-v2, with a cheap continuum), with single points by B3LYP-D4 in C-PCM water in PySCF, 4 runs (3 to 18 atoms): 18 to 245 s each on 8 vCPUs (AMD EPYC).", "relaxation of the likeliest forms by B3LYP-D4 in C-PCM water, in PySCF, 4 runs (15 to 16 atoms): 50 to 678 s each on 8 vCPUs (AMD EPYC, Intel Xeon).", "a search by a learned potential (OrbMol-v2, with a cheap continuum), with single points and forces by B3LYP-D4 in C-PCM water in PySCF, 2 runs (18 to 19 atoms): 146 to 242 s each on 8 vCPUs (AMD EPYC, Intel Xeon).", "relaxation of the likeliest forms by B3LYP-D4 in C-PCM water, in PySCF, 2 runs (3 to 10 atoms): 17 to 70 s each on 4 vCPUs (AMD EPYC).", "vibrations by B3LYP-D4 in C-PCM water, in PySCF, 5 runs (2 to 12 atoms): 5 to 366 s each on 4 vCPUs (AMD EPYC, Intel Xeon).", "def2-TZVPD single points in PySCF, in four functionals in SMD water, and in ωB97M-V also in C-PCM and a vacuum, 12 runs (2 to 16 atoms): 5 to 541 s each on 4 vCPUs (AMD EPYC).", "vibrations by B3LYP-D4 in C-PCM water, in PySCF, 3 runs (13 to 16 atoms): 172 to 232 s each on 16 vCPUs (AMD EPYC, Intel Xeon).", "a search for forms with more bound waters by a learned potential (OrbMol-v2, with a cheap continuum), with single points by B3LYP-D4 in C-PCM water in PySCF (18 atoms): 66 s on 8 vCPUs (Intel Xeon).", "a search of outer waters by a learned potential (OrbMol-v2, with a cheap continuum), 11 runs (45 to 52 atoms): 400 to 1,199 s each on 32 vCPUs (AMD EPYC, Intel Xeon).", "relaxation with outer waters by B3LYP-D4 in C-PCM water, in PySCF, 22 runs (45 to 52 atoms): 397 to 1,254 s each on 16 vCPUs (AMD EPYC, Intel Xeon).", "a search of outer waters by a learned potential (OrbMol-v2, with a cheap continuum), with a closed-shell stand-in for the centre, 11 runs (45 to 52 atoms): 612 to 1,769 s each on 32 vCPUs (AMD EPYC, Intel Xeon).", "def2-TZVPD single points in PySCF, in three functionals in SMD water, 11 runs (45 to 52 atoms): 791 to 1,249 s each on 16 vCPUs (AMD EPYC).", "vibrations with outer waters by B3LYP-D4 in C-PCM water, in PySCF, 13 runs (51 to 52 atoms): 1,189 to 2,056 s each on 32 vCPUs (AMD EPYC, Intel Xeon).", "relaxation by B3LYP-D4 in C-PCM water, in PySCF (2 atoms): 17 s on 4 vCPUs (AMD EPYC)."]}